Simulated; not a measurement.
{"material": "amorphous Ga₃₀As₅S₆₅", "family": "infrared chalcogenide glasses", "design": {"base": "S", "second": "As", "second_percent": 5, "third": "Ga", "third_percent": 30, "fourth": null, "fourth_percent": 0}, "nominal_atomic_percent": {"As": 5.0, "Ga": 30.0, "S": 65.0}, "method": "One cell of this glass, which learned potentials quenched from the melt and DFT then relaxed. One cell's values scatter about the glass's. The melts were cooled under a load, which was chosen to bring six trial glasses near their measured densities. So fast a quench leaves more disorder than a real glass has, and the composition may really crystallise or unmix. VASP then calculated the cells in r²SCAN+rVV10 at one k-point, without spin. A cell counts as relaxed if no force is over 0.15 eV/Å. A learned potential proposes how the ions follow a strain or a field, and directions in which it slides are pinned. That can leave one cell's modulus a fifth too high. The moduli are Voigt's averages, an upper bound. Neighbours are counted within 0.4 Å of the sum of their covalent radii but not across four-membered rings, and their means are over the atoms. The mean bond length averages each kind of bond's median. The formation energy is from the elements' crystals and molecules, whose runs had their own cutoff and k-meshes, with no correction. The electrons' responses are plain r²SCAN's. The spectrum is of independent electrons on a finer mesh, with the empty bands raised by HSE06's shift. Tauc's line is fitted where α is 100,000 to 400,000 per cm. The index is at 1550 nm, from that spectrum alone. The index leaves out the defects' absorption, below the Tauc gap or under 0.25 eV in r²SCAN. A nearly gapless cell's index can be a fifth from the others'.", "check_against_measurements": {"summary": "Against measurements on chalcogenide films and glasses, this method's mean error, and its root-mean-square error in a change, were: density 3% low and 4% (32 cases, and 1 with no value); Young's modulus 14% low and 20% (32 cases); index 7% high and 11% (18 cases); dielectric constant κ 4% high and 24% (8 cases, and 2 with no value); Tauc gap 22% low and 29% (27 cases). Over amorphous materials of all sorts, they were 1% high and 2% for 50 bond lengths, and 1% high and 13% for 53 coordination numbers. Between like materials the Tauc gap did no better than predicting no change. There were too few cases to judge dielectric constant κ. No formation energy or thermal conductivity was compared.", "properties": {"density": {"bar": "met", "least_change_taken_as_resolved": "10%"}, "Young's modulus": {"bar": "missed, with an error in a change of 20%, against a bar of 13% and 44% for predicting no change", "least_change_taken_as_resolved": "22%"}, "refractive index": {"bar": "missed, with an error in a change of 11%, against a bar of 3.5% and 22% for predicting no change", "least_change_taken_as_resolved": "13%"}, "mean bond length": {"bar": "missed, with an error in a change of 2.7% among films, against a bar of 2% and 22% for predicting no change", "least_change_taken_as_resolved": "4%"}, "mean coordination number": {"bar": "missed, with an error in a change of 13% (15% among films), against a bar of 10% and 69% for predicting no change", "least_change_taken_as_resolved": "17%"}}, "failed": {"Tauc gap, between like materials": "an error in a change of 29%, against a bar of 9% and 24% for predicting no change"}}, "atoms_in_the_cell": {"As": 5, "Ga": 31, "S": 67}, "density_g_per_cm3": 3.125, "youngs_modulus_gpa": 28.025, "mean_coordination": 2.932, "mean_bond_length_angstrom": 2.287, "formation_energy_ev_per_atom": -0.474, "bulk_modulus_gpa": 20.904, "shear_modulus_gpa": 10.977, "failures": [], "structure_from_the_learned_potential": {"cubic_cell_side_angstrom": 13.535, "positions_angstrom": {"As": [[2.353, 12.06, 9.235], [4.817, 11.244, 9.407], [9.849, 3.812, 9.633], [11.36, 7.255, 12.312], [2.634, 5.617, 6.651]], "Ga": [[3.008, 7.997, 4.806], [10.359, 12.273, 9.662], [3.814, 11.782, 12.661], [7.355, 5.815, 11.313], [7.155, 2.313, 6.885], [9.237, 8.51, 10.198], [1.542, 4.261, 0.391], [1.507, 1.959, 5.019], [3.636, 2.21, 8.428], [2.601, 8.946, 8.136], [8.493, 7.885, 4.506], [12.143, 0.235, 12.512], [8.661, 0.434, 12.121], [7.093, 2.866, 3.598], [5.831, 9.049, 2.706], [9.725, 3.33, 4.94], [12.573, 12.16, 2.288], [7.268, 5.607, 1.765], [1.622, 1.648, 11.435], [6.736, 11.848, 0.606], [11.112, 10.36, 12.943], [1.064, 1.533, 1.606], [11.842, 6.244, 8.185], [4.328, 2.345, 5.479], [9.763, 0.243, 2.092], [6.485, 2.603, 10.781], [7.883, 11.098, 3.94], [10.326, 13.318, 5.831], [0.123, 8.172, 5.482], [9.419, 10.077, 6.989], [4.529, 5.712, 12.882]], "S": [[11.41, 0.058, 3.75], [10.29, 6.362, 3.508], [6.397, 9.634, 0.685], [3.428, 7.106, 11.378], [1.566, 7.221, 12.105], [6.605, 7.016, 3.506], [10.36, 1.175, 0.058], [12.936, 2.599, 5.717], [1.327, 10.142, 9.572], [3.27, 5.457, 1.14], [5.03, 3.609, 7.285], [2.581, 2.174, 13.452], [12.951, 1.787, 11.157], [12.836, 2.858, 7.746], [7.681, 4.241, 5.429], [9.529, 8.715, 12.507], [11.51, 7.857, 10.006], [9.523, 0.726, 10.054], [11.757, 7.731, 6.472], [8.321, 8.164, 6.686], [7.337, 7.459, 9.813], [1.51, 0.329, 3.457], [13.497, 3.462, 1.773], [9.59, 5.766, 1.679], [3.391, 8.485, 2.554], [13.06, 9.028, 3.381], [5.292, 0.964, 9.551], [4.836, 13.073, 0.555], [1.331, 6.36, 4.774], [5.777, 10.475, 4.395], [5.992, 3.799, 1.963], [9.226, 2.464, 2.878], [1.867, 9.611, 5.987], [5.38, 4.603, 10.98], [6.171, 1.209, 4.833], [2.875, 10.498, 2.129], [8.141, 11.83, 12.386], [6.582, 6.656, 13.372], [12.693, 8.748, 13.3], [0.431, 10.815, 3.513], [2.283, 10.304, 0.256], [4.769, 9.539, 8.029], [8.496, 11.983, 6.007], [7.703, 12.887, 2.492], [2.945, 3.492, 4.191], [11.641, 12.469, 7.594], [9.657, 1.797, 6.612], [0.587, 5.424, 12.113], [9.347, 4.802, 11.633], [6.509, 0.321, 8.039], [2.871, 0.912, 6.677], [11.325, 4.867, 4.507], [7.689, 3.496, 9.016], [9.823, 5.336, 7.992], [4.795, 10.233, 11.358], [11.696, 10.423, 7.039], [0.148, 13.162, 0.579], [9.376, 9.546, 3.353], [2.167, 12.837, 11.342], [11.919, 11.753, 11.299], [0.018, 4.7, 8.297], [2.485, 3.157, 10.029], [1.914, 6.834, 8.416], [8.862, 10.586, 9.212], [4.447, 6.814, 5.997], [7.12, 1.924, 12.739], [10.703, 11.379, 1.361]]}}, "structure_relaxed_by_dft": {"cubic_cell_side_angstrom": 13.552, "positions_angstrom": {"As": [[2.175, 11.997, 9.232], [4.695, 11.285, 9.186], [9.8, 3.86, 9.627], [11.479, 7.173, 12.22], [2.645, 5.506, 6.543]], "Ga": [[2.99, 8.026, 4.809], [10.424, 12.309, 9.671], [3.913, 11.89, 12.629], [7.35, 5.888, 11.346], [7.136, 2.27, 6.928], [9.304, 8.555, 10.225], [1.674, 4.099, 0.448], [1.471, 1.932, 5.055], [3.617, 2.156, 8.472], [2.592, 8.863, 8.118], [8.486, 7.939, 4.538], [12.182, 0.192, 12.564], [8.673, 0.471, 12.145], [7.021, 2.907, 3.667], [5.852, 9.144, 2.714], [9.678, 3.406, 4.998], [12.521, 12.108, 2.228], [7.248, 5.67, 1.844], [1.626, 1.639, 11.467], [6.79, 11.909, 0.643], [11.426, 10.264, 12.888], [1.082, 1.445, 1.622], [11.75, 6.266, 8.113], [4.302, 2.294, 5.526], [9.746, 0.424, 2.201], [6.438, 2.644, 10.831], [7.861, 11.162, 4.013], [10.335, 13.371, 5.871], [0.089, 8.154, 5.49], [9.469, 10.127, 7.025], [4.594, 5.6, 12.975]], "S": [[11.426, 0.019, 3.755], [10.257, 6.442, 3.557], [6.446, 9.682, 0.677], [3.334, 7.399, 11.795], [1.466, 6.923, 11.446], [6.553, 7.099, 3.552], [10.398, 1.136, 0.103], [12.927, 2.572, 5.761], [1.374, 10.005, 9.698], [3.2, 5.541, 1.145], [4.991, 3.568, 7.331], [2.681, 2.068, 13.499], [12.973, 1.811, 11.251], [12.893, 2.852, 7.788], [7.61, 4.272, 5.485], [9.723, 8.675, 12.532], [11.568, 7.858, 9.945], [9.626, 0.761, 10.114], [11.705, 7.788, 6.44], [8.31, 8.238, 6.722], [7.36, 7.548, 9.87], [1.552, 0.296, 3.495], [13.511, 3.4, 1.679], [9.547, 5.904, 1.71], [3.33, 8.608, 2.566], [12.96, 9.053, 3.407], [5.234, 0.923, 9.691], [4.843, 13.102, 0.638], [1.314, 6.364, 4.737], [5.709, 10.602, 4.37], [5.918, 3.876, 2.025], [9.169, 2.57, 2.897], [1.832, 9.608, 6.034], [5.319, 4.69, 10.986], [6.169, 1.177, 4.896], [2.821, 10.578, 2.05], [8.119, 11.879, 12.383], [6.547, 6.684, 13.426], [12.992, 8.593, 13.122], [0.41, 10.771, 3.467], [2.498, 10.236, 0.121], [4.794, 9.442, 8.022], [8.492, 12.049, 6.068], [7.749, 12.936, 2.519], [2.923, 3.491, 4.243], [11.691, 12.551, 7.603], [9.62, 1.833, 6.668], [0.747, 5.153, 11.952], [9.326, 4.827, 11.651], [6.542, 0.255, 8.261], [2.837, 0.854, 6.722], [11.288, 4.908, 4.506], [7.627, 3.503, 9.047], [9.708, 5.408, 8.008], [5.127, 10.575, 11.214], [11.74, 10.512, 7.039], [0.199, 13.094, 0.579], [9.328, 9.607, 3.353], [2.184, 12.853, 11.328], [12.048, 11.774, 11.255], [13.478, 4.757, 8.252], [2.449, 3.156, 10.042], [2.091, 6.697, 8.455], [8.911, 10.63, 9.26], [4.43, 6.748, 5.94], [7.14, 1.987, 12.786], [10.767, 11.219, 1.226]]}}, "run_times": ["melt and quench on a learned NEP in LAMMPS, and an anneal on PET-MAD-S 1.6, 6 runs (97 to 103 atoms): 1,010 to 1,397 s each on 4 vCPUs (AMD EPYC).", "r²SCAN+rVV10 relaxation in VASP, 6 runs (97 to 103 atoms): 630 to 2,102 s each on 16 vCPUs (AMD EPYC, Intel Xeon).", "a step, with no result, 4 runs: 97 to 141 s each on 16 vCPUs (AMD EPYC, Intel Xeon).", "r²SCAN+rVV10 elastic constants in VASP, 6 runs (97 to 103 atoms): 697 to 1,246 s each on 16 vCPUs (AMD EPYC, Intel Xeon).", "HSE06 levels in VASP, 4 runs (97 to 103 atoms): 499 to 1,416 s each on 16 vCPUs (AMD EPYC, Intel Xeon).", "r²SCAN optical spectrum in VASP, 4 runs (97 to 103 atoms): 740 to 783 s each on 16 vCPUs (AMD EPYC, Intel Xeon)."]}